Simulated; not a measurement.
{"formula": "C40H24N6O8Zn2", "space_group": "P-1", "property": "band gap", "method": {"name": "HSE06, without phonons or spin–orbit coupling, but for the values that name the coupling", "program": "dft", "known_error": "In our tests on 150 semiconductors to which it gave 1 to 4 eV, HSE06 missed the measured gap by 0.3 eV on average, and was up to about 1 eV too narrow in ionic ones."}, "notes": ["HSE06's band edges were sought on its k-mesh, at points where the ground state's bands lie at or near their edges, and where its own levels pointed to a narrower gap. So a place that symmetry doesn't fix is usually taken from those bands, and is only rough.", "Coordinates of k are in the reciprocal axes of the conventional cell."], "values": {"band_gap_eV": 3.58, "gap_type": "indirect", "valence_top_at": "zone-boundary point k = (0.5, 0.5, 0)", "conduction_bottom_at": "zone-boundary point k = (0, 0.5, 0)", "least_direct_gap_eV": 3.69, "least_direct_gap_at": "near k = (0.33, 0.42, 0.08)", "band_gap_with_spin_orbit_eV": 3.58}, "structure": {"cell": {"a": 7.483, "b": 9.701, "c": 11.237, "alpha": 81.14, "beta": 79.43, "gamma": 76.04}, "sites": [["N", "2i", 0.1377, 0.1122, 0.4696], ["N", "2i", 0.3232, 0.4254, 0.4684], ["N", "2i", 0.3555, 0.8454, 0.8779], ["H", "2i", 0.0588, 0.6578, 0.7496], ["H", "2i", 0.0793, 0.1306, 0.6543], ["H", "2i", 0.1405, 0.635, 0.3639], ["H", "2i", 0.1682, 0.1146, 0.2833], ["H", "2i", 0.1935, 0.5833, 0.1196], ["H", "2i", 0.2509, 0.3252, 0.0908], ["H", "2i", 0.2769, 0.048, 0.7899], ["H", "2i", 0.2658, 0.4735, 0.7645], ["H", "2i", 0.3744, 0.9746, 0.5821], ["H", "2i", 0.3778, 0.867, 0.4229], ["H", "2i", 0.4424, 0.636, 0.9496], ["H", "2i", 0.4351, 0.4532, 0.2507], ["Zn", "2i", 0.2611, 0.9094, 0.0429], ["C", "2i", 0.0336, 0.356, 0.9841], ["C", "2i", 0.031, 0.6985, 0.6581], ["C", "2i", 0.0492, 0.1818, 0.565], ["C", "2i", 0.0711, 0.2007, 0.9701], ["C", "2i", 0.0758, 0.6875, 0.4443], ["C", "2i", 0.096, 0.1724, 0.3602], ["C", "2i", 0.1092, 0.5463, 0.0677], ["C", "2i", 0.1183, 0.6239, 0.559], ["C", "2i", 0.1421, 0.4032, 0.0512], ["C", "2i", 0.254, 0.4854, 0.5712], ["C", "2i", 0.3151, 0.4233, 0.6815], ["C", "2i", 0.3392, 0.9377, 0.7763], ["C", "2i", 0.397, 0.896, 0.6606], ["C", "2i", 0.4328, 0.707, 0.8658], ["C", "2i", 0.4599, 0.7566, 0.2039], ["C", "2i", 0.4474, 0.301, 0.4713], ["C", "2i", 0.4508, 0.2968, 0.6837], ["C", "2i", 0.485, 0.7691, 0.4222], ["C", "2i", 0.4825, 0.7534, 0.6479], ["C", "2i", 0.5007, 0.6585, 0.7538], ["O", "2i", 0.025, 0.8425, 0.0923], ["O", "2i", 0.2018, 0.1201, 0.0212], ["O", "2i", 0.3735, 0.8879, 0.1907], ["O", "2i", 0.4672, 0.6706, 0.1308]], "relaxed_in": "r²SCAN+rVV10", "starting_structure": "a measured one from the Crystallography Open Database"}, "ground_state": {"method": "r²SCAN+rVV10", "program": "dft", "energy_above_hull_meV_per_atom": 209, "band_gap_eV": 2.91, "magnetic_order": "none"}, "notes_on_the_results": {"notes": ["Spin–orbit coupling doesn't change the gap in r²SCAN on this structure, and so is taken not to change HSE06's."]}, "run_times": {"this_property": ["HSE06 single point with band energies (80 atoms, 12 k-points, bands at 7 k-points): 39 s on 32 vCPUs (AMD EPYC).", "r²SCAN single point, 2 runs (80 atoms): 9 s (12 k-points) and 30 s (60 k-points) on 16 vCPUs (AMD EPYC).", "r²SCAN single point with band energies, 3 runs (80 atoms, 12 k-points): from 25 s (bands at 30 k-points) to 37 s (bands at 69 k-points) on 16 vCPUs (AMD EPYC), summing to 93 s.", "r²SCAN+SOC single point with band energies (80 atoms, 12 k-points, with a search for the band edges over many further k-points): 44 s on 16 vCPUs (AMD EPYC).", "Together these used 68 vCPU-minutes.", "Of these, the runs added for a study of the band edges with spin–orbit coupling (methods run: r²SCAN, r²SCAN+SOC) used 47 vCPU-minutes.", "A calculation may also rest on runs that weren't added for it."]}}